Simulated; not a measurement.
{"formula": "Nb2Pd8Ge", "space_group": "Immm", "property": "electric field gradients and quadrupole couplings", "method": {"name": "r²SCAN", "program": "our DFT code", "known_error": "In our tests on 74 crystals, 83 quadrupole couplings of various elements lay typically 10% from the measured ones, and within 25% four times in five, though small ones can be far off."}, "notes": ["The gradients are for atoms at rest. Vzz is the tensor's principal value of largest size. A coupling is the size of eQVzz/h, for the isotope's tabulated quadrupole moment Q (Stone, IAEA, INDC(NDS)-0833, 2021). A site's number counts its element's sites in the structure's order."], "caution": "Some of these results are doubtful; see the notes after them.", "values": {"sites": {"Nb": {"Vzz_1e21_V_per_m2": -6.44, "asymmetry": 0.06, "Vzz_axis": "along a", "isotope": "93Nb", "quadrupole_coupling_size_MHz": 49.8, "highest_NQR_line_MHz": 8.3}, "Pd1": {"Vzz_1e21_V_per_m2": -1.27, "asymmetry": 0.34, "isotope": "105Pd", "quadrupole_coupling_size_MHz": 20.3, "highest_NQR_line_MHz": 5.97}, "Pd2": {"Vzz_1e21_V_per_m2": 6.37, "asymmetry": 0.32, "isotope": "105Pd", "quadrupole_coupling_size_MHz": 102, "highest_NQR_line_MHz": 29.9}, "Pd3": {"Vzz_1e21_V_per_m2": 4.78, "asymmetry": 0.57, "isotope": "105Pd", "quadrupole_coupling_size_MHz": 76.2, "highest_NQR_line_MHz": 21.7}, "Ge": {"Vzz_1e21_V_per_m2": 9.52, "asymmetry": 0.7, "isotope": "73Ge", "quadrupole_coupling_size_MHz": 45.1, "highest_NQR_line_MHz": 7.22}}}, "structure": {"cell": {"a": 4.562, "b": 5.629, "c": 13.437}, "sites": [["Nb", "4i", 0, 0, 0.1903], ["Pd", "4g", 0, 0.2456, 0], ["Pd", "4j", 0.5, 0, 0.3131], ["Pd", "8l", 0, 0.2632, 0.3632], ["Ge", "2c", 0.5, 0.5, 0]], "relaxed_in": "r²SCAN", "starting_structure": "a calculated one from the Alexandria database"}, "ground_state": {"method": "r²SCAN", "program": "our DFT code", "energy_above_hull_meV_per_atom": 78, "magnetic_order": "none"}, "notes_on_the_results": {"notes": ["By Löwdin's projections, Nb's d orbitals hold 4.05 electrons, and dxy + dx²−y² − (dxz + dyz)/2 − dz² is −0.08, with z along the axis of Vzz. These counts move charge from anions to cations, so they compare only between sites with like neighbours, and to about 0.03 electron. A positive imbalance makes Vzz more positive, but uneven p orbitals, which aren't counted, often outweigh it.", "The gradient at Pd1, Pd2 and Pd3 is what is left of large parts that cancel. In our repeats of gradients over 0.3 × 10²¹ V/m² that passed our other checks, our DFT code's and VASP's sizes differed by over a quarter at 3 of 36 sites of Pd and 12 of 55 of Pt.", "At Pd1, Pd2, Pd3 and Ge, a coarser mesh of k-points may change the gradient by up to a quarter, or by 0.04 × 10²¹ V/m² where it is small."]}, "run_times": {"this_property": ["Our DFT code, r²SCAN single point with electric field gradients (11 atoms, 1,125 k-points): 11 s on 16 vCPUs (AMD EPYC).", "Our DFT code, r²SCAN single point with electric field gradients (11 atoms, 540 k-points): 26 s on 4 vCPUs (AMD EPYC).", "Our DFT code, r²SCAN single point (11 atoms, 540 k-points): 39 s on 4 vCPUs (AMD EPYC).", "Together these used 7.3 vCPU-minutes."]}}